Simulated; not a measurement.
{"material": "Fddd TiGe₂(111) on R-3m Y₂C(0001)", "family": "joints between two conductors", "design": {"substrate": "Y2C", "film": "TiGe2", "fit": 1}, "method": "One abrupt interface between two stoichiometric slabs in vacuum, at 0 K, with the film strained to the substrate. Indices are on the axes of each space group's standard setting. Each crystal was relaxed beforehand in r²SCAN+rVV10 in VASP. The learned potential PET-MAD ranked its faces and endings, and with D3 chose the arrangement, and but for magnetic metals and some other magnets set the film's thinning and inner displacements and each slab's far face, which DFT holds as they are. r²SCAN+rVV10 in our DFT code (PAW, 480 eV, dipole correction) relaxed up to 6 Å on each side of the interface, and the same atoms of each slab alone, for up to three pairs of endings. The values are those of the pair with the highest work of separation less the cost of its two cuts, which is the potential's less what the bare slabs gain in DFT.", "check_against_measurements": {"summary": "The works were compared with published values for 30 pairs. The 6 pairs of solid elements, whose values rest on estimated surface energies, were 0.27 J/m² off (root mean square), but the 24 of a metal on a carbide, nitride or boride, mostly measured as liquid drops and then raised by 28% (the median by which the solid metals' calculated surface energies exceed their liquids' measured surface tensions), were 1.3 J/m² too high on average, and their differences hardly beat predicting none (1.15 against 1.26 J/m²). The work functions of 41 faces, nearly all of elements, were 0.31 eV off, and 0.11 eV too low on average. Works between other compounds, and the distance, are unchecked. About a fifth of the library was added after this comparison: most of its magnets, ordered alloys and semimetals, every crystal of over 24 atoms, and those with Pr, Nd or a noble gas.", "properties": {"work of separation": {"bar": "missed, with an error in a change of 1.18 J/m², against a bar of 0.45 and 1.44 for predicting no change", "least_change_taken_as_resolved": "1.45 J/m²"}, "contact potential": {"bar": "missed, with an error in a change of 0.41 eV, against a bar of 0.30 and 0.82 for predicting no change", "least_change_taken_as_resolved": "0.45 eV"}}}, "warnings": ["Nothing tests how far the two crystals would react in time, or whether this interface could be grown. Other faces, endings or oxygen contents can give very different values."], "substrate": {"formula": "Y2C", "space_group": "R-3m", "lattice_lengths_A": [3.61, 3.61, 18.305], "face": "(0001)", "cells_in_the_ending": 1, "outer_planes_before_relaxing": "Y, C at 1.3 Å, Y at 2.7 Å", "on_the_relaxed_bare_face": "each element's outermost atom lies at a depth of 0.0 Å for Y and 1.2 Å for C", "bare_work_function_eV": 4.0}, "film": {"formula": "TiGe2", "space_group": "Fddd", "lattice_lengths_A": [5.016, 8.589, 8.74], "face": "(111)", "cells_in_the_ending": 1, "outer_planes_before_relaxing": "Ge, Ge at 1.0 Å, Ti at 1.3 Å, Ti at 2.3 Å", "on_the_relaxed_bare_face": "each element's outermost atom lies at a depth of 0.0 Å for Ge and 1.1 Å for Ti", "note": "The lattice lengths are the unstrained crystal's, and the bare levels the strained film's.", "bare_work_function_eV": 4.46}, "fit": "5 cells of TiGe₂(111) on 11 of Y₂C(0001), with [01-1] along [10-10], in 124.2 Å² and 156 atoms; the film is strained by +2.3% and +0.1% in the plane and −0.3% along its normal", "values": {"work_of_separation_J_per_m2": 2.66, "shortest_distance_across_A": 2.83, "contact_potential_eV": 0.46}, "standard_errors": {}, "definitions": {"work_of_separation_J_per_m2": "The energy to part the interface into two relaxed slabs, with the film still strained.", "shortest_distance_across_A": "The shortest distance between an atom of the substrate and one of the film.", "contact_potential_eV": "The film's work function less the substrate's, on the bare faces that join."}, "search": ["the learned potential PET-MAD, with D3's dispersion, relaxed 32 placings, and has a work of separation of 2.62 J/m² for this one", "Y₂C ends, before relaxing and in one cell of its face, in Y, C at 1.3 Å, Y at 2.7 Å", "TiGe₂ ends, before relaxing and in one cell of its face, in Ge, Ge at 1.0 Å, Ti at 1.3 Å, Ti at 2.3 Å"], "other_endings": [], "bonding": "shortest distance across 2.83 Å (Ge–Y, the film's atom first); contacts within 1.17 times their covalent radii and 0.7 Å of both atoms' shortest: Ge–Y 21.7 per nm² at 2.83–3.40 Å, Ti–Y 3.2 per nm² at 3.31–3.55 Å", "structure": {"cell_A": [[0.0, 6.253, 0.0], [-19.856, -3.127, 0.0], [0.0, 0.0, 35.84]], "symbols": "Y C Y Y C Y Y C Y Y C Y Y C Y Y C Y Y C Y Y C Y Y C Y Y C Y Y C Y Y C Y Y C Y Y C Y Y C Y Y C Y Y C Y Y C Y Y C Y Y C Y Y C Y Y C Y Ge Ge Ti Ti Ge Ge Ge Ge Ti Ti Ge Ge Ge Ge Ti Ti Ge Ge Ge Ge Ti Ti Ge Ge Ge Ge Ti Ti Ge Ge Ge Ge Ti Ti Ge Ge Ge Ge Ti Ti Ge Ge Ge Ge Ti Ti Ge Ge Ge Ge Ti Ti Ge Ge Ge Ge Ti Ti Ge Ge Ge Ge Ti Ti Ge Ge Ge Ge Ti Ti Ge Ge Ge Ge Ti Ti Ge Ge Ge Ge Ti Ti Ge Ge Ge Ge Ti Ti Ge Ge", "substrate_atoms": 66, "positions_from_the_learned_potential_A": [[-18.03, 2.1, 7.08], [-16.23, 1.06, 8.37], [-18.03, 0.01, 9.76], [-16.28, 1.03, 13.2], [-18.1, -0.01, 14.49], [-18.05, 2.12, 15.9], [-14.42, 2.1, 7.08], [-12.62, 1.06, 8.37], [-14.42, 0.01, 9.76], [-12.66, 1.02, 13.23], [-14.5, -0.02, 14.51], [-14.47, 2.05, 15.86], [-16.23, -1.03, 7.08], [-14.43, -2.07, 8.37], [-16.23, 3.14, 9.76], [-14.46, -2.09, 13.23], [-16.28, 3.12, 14.52], [-16.33, -1.03, 15.89], [-10.81, 2.1, 7.08], [-9.01, 1.06, 8.37], [-10.81, 0.01, 9.76], [-9.04, 1.04, 13.25], [-10.86, 0.0, 14.5], [-10.85, 2.16, 15.87], [-12.62, -1.03, 7.08], [-10.82, 4.18, 8.37], [-12.62, 3.14, 9.76], [-10.86, 4.19, 13.25], [-12.68, 3.12, 14.53], [-12.76, -1.08, 16.01], [-7.2, 2.1, 7.08], [-5.4, 1.06, 8.37], [-7.2, 0.01, 9.76], [-5.44, 1.03, 13.22], [-7.23, 0.01, 14.56], [-7.2, 2.05, 15.9], [-9.01, -1.03, 7.08], [-7.21, 4.18, 8.37], [-9.01, 3.14, 9.76], [-7.23, 4.19, 13.28], [-9.03, 3.13, 14.55], [-9.05, -1.05, 15.96], [-3.59, 2.1, 7.08], [-1.79, 1.06, 8.37], [-3.59, 0.01, 9.76], [-1.81, 1.03, 13.14], [-3.61, -0.01, 14.44], [-3.61, 2.16, 15.8], [-5.4, 5.22, 7.08], [-3.6, 4.18, 8.37], [-5.4, 3.14, 9.76], [-3.65, 4.18, 13.18], [-5.44, 3.13, 14.53], [-5.36, 5.22, 16.02], [-19.84, -1.03, 7.08], [-18.04, -2.07, 8.37], [-19.84, -3.11, 9.76], [-18.06, -2.09, 13.18], [-19.84, 3.13, 14.47], [-0.07, 2.03, 15.85], [-1.79, 5.22, 7.08], [-19.84, 1.06, 8.37], [-1.79, 3.14, 9.76], [-19.85, 1.03, 13.16], [-1.8, 3.11, 14.45], [-1.76, 5.19, 15.8], [-15.68, 0.6, 28.76], [-15.85, -2.03, 28.13], [-13.52, -0.84, 27.73], [-14.28, 2.31, 26.83], [-15.87, 0.19, 26.33], [-12.7, 0.26, 25.53], [-14.27, -1.85, 25.2], [-15.09, 1.32, 24.18], [-16.68, -0.79, 23.91], [-13.54, -0.76, 22.91], [-15.16, 3.42, 22.61], [-16.06, 0.29, 21.63], [-13.65, 1.27, 21.22], [-14.43, -1.71, 20.41], [-12.04, -0.75, 20.16], [-16.83, -0.68, 19.16], [-14.63, 0.49, 18.42], [-14.84, 3.88, 18.03], [-11.71, 3.73, 28.76], [-11.88, 1.1, 28.13], [-9.55, 2.28, 27.73], [-10.31, -0.81, 26.83], [-11.9, 3.32, 26.33], [-8.73, 3.39, 25.53], [-10.3, 1.28, 25.2], [-11.12, 4.44, 24.18], [-12.71, 2.34, 23.91], [-9.57, 2.37, 22.96], [-11.17, 0.34, 22.55], [-12.06, 3.36, 21.62], [-9.66, 4.32, 21.24], [-10.44, 1.45, 20.22], [-7.98, 2.36, 20.11], [-12.79, 2.36, 19.04], [-10.88, 4.03, 18.24], [-10.99, 0.33, 18.01], [-7.73, 0.6, 28.76], [-7.91, 4.22, 28.13], [-5.58, -0.84, 27.73], [-6.34, 2.31, 26.83], [-7.93, 0.19, 26.33], [-4.76, 0.26, 25.53], [-6.33, 4.4, 25.2], [-7.14, 1.32, 24.18], [-8.74, -0.79, 23.91], [-5.58, -0.76, 22.93], [-7.22, 3.44, 22.62], [-8.12, 0.27, 21.66], [-5.7, 1.27, 21.26], [-6.46, 4.51, 20.41], [-4.11, 5.51, 20.16], [-8.86, -0.64, 19.23], [-6.68, 0.53, 18.51], [-7.14, 3.89, 18.07], [-3.76, 3.73, 28.76], [-3.94, 1.1, 28.13], [-1.61, 2.28, 27.73], [-2.37, 5.44, 26.83], [-3.96, 3.32, 26.33], [-0.79, 3.39, 25.53], [-2.36, 1.28, 25.2], [-3.17, 4.44, 24.18], [-4.76, 2.34, 23.91], [-1.61, 2.36, 22.94], [-3.22, 0.33, 22.55], [-4.11, 3.37, 21.63], [-1.73, 4.31, 21.16], [-2.49, 1.42, 20.22], [-0.05, 2.34, 20.16], [-4.92, 2.38, 19.07], [-3.11, 4.06, 18.14], [-3.11, 0.41, 17.97], [-19.65, -2.52, 28.76], [-19.82, 1.1, 28.13], [-17.49, 2.28, 27.73], [-18.25, -0.81, 26.83], [-19.84, -2.93, 26.33], [-16.67, 3.39, 25.53], [-18.24, 1.28, 25.2], [-19.06, -1.81, 24.18], [-0.79, 5.46, 23.91], [-17.51, 2.37, 22.95], [-19.12, 0.34, 22.58], [-0.19, 0.22, 21.62], [-17.61, -1.9, 21.26], [-18.35, 1.44, 20.3], [-15.94, 2.39, 20.01], [-0.89, 5.55, 19.09], [-18.66, -2.39, 18.36], [-19.05, 0.53, 18.08]], "relaxed_positions_A": [[-18.03, 2.1, 7.08], [-16.23, 1.06, 8.37], [-18.03, 0.01, 9.76], [-16.24, 1.06, 13.17], [-18.07, 0.01, 14.46], [-18.04, 2.14, 15.85], [-14.42, 2.1, 7.08], [-12.62, 1.06, 8.37], [-14.42, 0.01, 9.76], [-12.63, 1.04, 13.17], [-14.47, 0.0, 14.47], [-14.43, 2.08, 15.81], [-16.23, -1.03, 7.08], [-14.43, -2.07, 8.37], [-16.23, 3.14, 9.76], [-14.44, -2.06, 13.19], [-16.26, 3.14, 14.5], [-16.28, -1.0, 15.87], [-10.81, 2.1, 7.08], [-9.01, 1.06, 8.37], [-10.81, 0.01, 9.76], [-9.02, 1.05, 13.2], [-10.84, 0.01, 14.46], [-10.84, 2.15, 15.81], [-12.62, -1.03, 7.08], [-10.82, 4.18, 8.37], [-12.62, 3.14, 9.76], [-10.83, 4.2, 13.2], [-12.65, 3.12, 14.49], [-12.71, -1.04, 15.97], [-7.2, 2.1, 7.08], [-5.4, 1.06, 8.37], [-7.2, 0.01, 9.76], [-5.42, 1.05, 13.16], [-7.2, 0.02, 14.52], [-7.18, 2.08, 15.84], [-9.01, -1.03, 7.08], [-7.21, 4.18, 8.37], [-9.01, 3.14, 9.76], [-7.21, 4.2, 13.23], [-9.02, 3.14, 14.52], [-9.02, -1.03, 15.93], [-3.59, 2.1, 7.08], [-1.79, 1.06, 8.37], [-3.59, 0.01, 9.76], [-1.8, 1.05, 13.1], [-3.59, 0.01, 14.39], [-3.6, 2.16, 15.76], [-5.4, 5.22, 7.08], [-3.6, 4.18, 8.37], [-5.4, 3.14, 9.76], [-3.63, 4.19, 13.13], [-5.41, 3.13, 14.47], [-5.34, 5.26, 15.98], [-19.84, -1.03, 7.08], [-18.04, -2.07, 8.37], [-19.84, -3.11, 9.76], [-18.03, -2.06, 13.15], [-19.82, 3.14, 14.44], [-0.03, 2.07, 15.81], [-1.79, 5.22, 7.08], [-19.84, 1.06, 8.37], [-1.79, 3.14, 9.76], [-19.82, 1.05, 13.13], [-1.78, 3.12, 14.42], [-1.76, 5.21, 15.75], [-15.72, 0.59, 28.74], [-15.9, -2.05, 28.1], [-13.57, -0.86, 27.7], [-14.32, 2.3, 26.8], [-15.92, 0.18, 26.3], [-12.75, 0.25, 25.51], [-14.32, -1.87, 25.17], [-15.13, 1.3, 24.16], [-16.72, -0.8, 23.88], [-13.57, -0.76, 22.9], [-15.19, 3.42, 22.56], [-16.05, 0.29, 21.6], [-13.65, 1.28, 21.21], [-14.42, -1.71, 20.37], [-12.06, -0.76, 20.11], [-16.83, -0.72, 19.12], [-14.61, 0.47, 18.35], [-14.78, 3.88, 18.0], [-11.75, 3.72, 28.74], [-11.92, 1.08, 28.1], [-9.6, 2.27, 27.7], [-10.35, -0.83, 26.8], [-11.94, 3.3, 26.3], [-8.78, 3.37, 25.51], [-10.34, 1.26, 25.17], [-11.16, 4.43, 24.16], [-12.75, 2.32, 23.88], [-9.6, 2.36, 22.93], [-11.2, 0.32, 22.53], [-12.06, 3.36, 21.59], [-9.69, 4.34, 21.24], [-10.43, 1.39, 20.23], [-8.05, 2.38, 20.05], [-12.79, 2.31, 19.02], [-10.86, 3.98, 18.22], [-10.96, 0.31, 17.97], [-7.78, 0.59, 28.74], [-7.95, 4.21, 28.1], [-5.63, -0.86, 27.7], [-6.38, 2.3, 26.8], [-7.97, 0.18, 26.3], [-4.81, 0.25, 25.51], [-6.37, 4.39, 25.17], [-7.19, 1.3, 24.16], [-8.78, -0.8, 23.88], [-5.62, -0.76, 22.91], [-7.24, 3.42, 22.57], [-8.11, 0.29, 21.63], [-5.71, 1.28, 21.24], [-6.48, 4.53, 20.39], [-4.14, 5.5, 20.11], [-8.84, -0.69, 19.21], [-6.7, 0.54, 18.42], [-7.01, 3.89, 18.04], [-3.81, 3.72, 28.74], [-3.98, 1.08, 28.1], [-1.66, 2.27, 27.7], [-2.41, 5.42, 26.8], [-4.0, 3.3, 26.3], [-0.84, 3.37, 25.51], [-2.4, 1.26, 25.17], [-3.22, 4.43, 24.16], [-4.81, 2.32, 23.88], [-1.64, 2.36, 22.92], [-3.25, 0.32, 22.51], [-4.11, 3.37, 21.6], [-1.75, 4.34, 21.17], [-2.5, 1.38, 20.2], [-0.12, 2.36, 20.12], [-4.94, 2.37, 19.04], [-3.08, 4.02, 18.12], [-3.12, 0.37, 17.93], [-19.69, -2.54, 28.74], [-19.87, 1.08, 28.1], [-17.54, 2.27, 27.7], [-18.3, -0.83, 26.8], [-19.89, -2.95, 26.3], [-16.72, 3.37, 25.51], [-18.29, 1.26, 25.17], [-19.1, -1.83, 24.16], [-0.84, 5.45, 23.88], [-17.55, 2.37, 22.91], [-19.15, 0.32, 22.53], [-0.2, 0.24, 21.6], [-17.63, -1.87, 21.24], [-18.36, 1.46, 20.27], [-15.97, 2.39, 19.99], [-0.91, 5.52, 19.07], [-18.7, -2.42, 18.36], [-18.98, 0.5, 18.06]], "largest_force_eV_per_A": 0.031}, "run_times": ["structure search with the learned potential PET-MAD and D3 (156 atoms): 208 s on 16 vCPUs (AMD EPYC).", "r²SCAN+rVV10 relaxation of a slab in our DFT code, 2 runs (90 to 156 atoms): 342 to 1,265 s each on 16 vCPUs (Intel Xeon).", "r²SCAN+rVV10 single point of a slab in our DFT code (156 atoms): 150 s on 60 vCPUs (AMD EPYC).", "r²SCAN+rVV10 relaxation of a slab in our DFT code (66 atoms): 826 s on 16 vCPUs (Intel Xeon).", "r²SCAN+rVV10 single point of a slab in our DFT code (66 atoms): 373 s on 16 vCPUs (Intel Xeon).", "r²SCAN+rVV10 single point of a slab in our DFT code (90 atoms): 178 s on 16 vCPUs (Intel Xeon)."]}